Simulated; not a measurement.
{"reaction": "Ir(allyl)(cod) + NH3 → Ir(NH2)(cod) + propene", "what": "Exchange of allyl in (allyl)(1,5-cyclooctadiene)iridium with NH3, in the gas", "ligands": {"allyl": "allyl", "cod": "1,5-cyclooctadiene", "NH2": "amido"}, "about": "Each species is calculated as one uncharged molecule in vacuum, in its lowest form found, whatever its form in a real solid, liquid or vapour. Molecules are chosen to fill series, and some have never been made.", "series": ["Exchange of X in Ir(cod)X with NH3, in the gas"], "method": {"program": "The DFT code, in Gaussian basis sets, with all electrons and scalar relativity (X2C).", "structures": "Shapes, conformers and spins were searched with the learned potential OrbMol-v2. The lowest few of each spin were then relaxed in PBE0-D3(BJ), which also gave the harmonic vibrations. That used x2c-TZVPPall on C and H, and the energies' basis on other atoms.", "energies": "Single points on those structures, each with a search for lower electronic states, in x2c-TZVPPall (quadruple zeta from K on) with added diffuse functions, and with no counterpoise correction. Open shells are unrestricted, and so is a singlet where that lowers it. Each species has the spin that is lowest in ωB97M-V, which is the main method. ωB97M(2) is a double hybrid. Its second-order term can fail badly for a partly filled d shell, above all in the first row.", "CCSD(T)": "On restricted Hartree–Fock orbitals, in x2c-TZVPPall, plus MP2's change on going to x2c-QZVPPall with added diffuse functions. Hf to Hg instead have cc-pwCVTZ-PP and cc-pwCVQZ-PP, with core potentials. The valence is correlated, with any shells just under it, and the rest is frozen. It isn't extrapolated to a complete basis.", "thermal_terms": "An ideal gas at 1 bar, of rigid rotors with PBE0-D3(BJ)'s unscaled harmonic vibrations. The entropy of modes under about 100 cm⁻¹ is damped by Grimme's formula. Only one conformer counts, so entropies and free energies of floppy molecules are rough. All the methods share these terms, and the spin–orbit shift.", "charges_and_bond_orders": "Intrinsic charges and spin populations come from the DFT code's own form of intrinsic atomic orbitals, and bond orders are Wiberg–Mayer indices in similar orbitals.", "spin_orbit_coupling": "Its shift is that of self-consistent two-component PBE0, in a triple-zeta basis with spin–orbit core potentials on heavy atoms. A light degenerate radical has its first-order lowering instead, and a free F, Cl or Br atom has its hydride's shift plus that lowering (an atom's from the DFT code's built-in PBE atom)."}, "check_against_measurements": "This reaction counts as unchecked, as the check had too few cases like it. On 30 measured exchange enthalpies (nearly all the mean, per ligand, of replacing all of a centre's halides, methyls or hydrides with HF or water), ωB97M-V is off by a mean of 5 kJ/mol (11%), and passes the marks that were set beforehand.", "check_of_the_search": "Of 139 random reactions that were searched again, with 2.5 times the effort and other random starts, 0 of 263 species and 2 of 32 saddles came out over 4 kJ/mol lower. The largest fall in a barrier was 41 kJ/mol (13%). The reaction enthalpies moved by a mean of 0.1 kJ/mol (0.04%). That leaves out 1 whose repeat hadn't ended.", "doubts": ["Some of these results are doubtful; see the notes after them."], "products_less_reactants": {"enthalpy_at_298_K_kJ_per_mol": {"ωB97M-V": 108.8, "PBE0-D3(BJ)": 110.2, "r²SCAN-D4": 107.8, "ωB97M(2)": 120.0, "CCSD(T)": 106.7}, "agreement": "The 5 values agree on its sign. They span 13 kJ/mol, or 12% of ωB97M-V's.", "its_parts_kJ_per_mol": {"ωB97M-V electronic energy": 110.8, "spin–orbit shift": -1.7, "PBE0-D3(BJ) zero-point energy": 0.7, "heating to 298 K": -1.0}, "PBE0-D3(BJ)_entropy_at_298_K_J_per_mol_K": 45, "ωB97M-V_Gibbs_energy_at_1_bar_kJ_per_mol": {"298 K": 95, "500 K": 86, "700 K": 78}, "D3(BJ)_dispersion's_part_of_PBE0's_value_kJ_per_mol": 10.1}, "barrier": {"path": "One step, in the reactant's spin, in which one molecule of the co-reactant binds to the centre, and passes a hydrogen to the leaving ligand's donor atom. No other mechanism was searched, and one may be faster. Any complex of the two reactants isn't calculated here. Where a Lewis acid meets a base such as NH3 or H2O, the barrier from their complex can be higher by 100 kJ/mol or more.", "search": "It's the lowest found in 24 tries with the learned potential OrbMol-v2, refined in PBE0-D3(BJ). Only the potential's own saddle, which lies close by, was followed downhill to both sides.", "check_against_measurements": "This kind of step is unchecked, as the check had no such case. A check on 9 measured activation energies (of β-hydride elimination from alkyls of B, Al and Ga, and of the decay of SiH4, Si2H6 and GeH4) missed its marks, as only 5 gave a saddle in PBE0. With ωB97M-V added for such saddles, 9 of the same cases give one, and ωB97M-V is off by a mean of 10 kJ/mol (6.3%), and most on Si2H6, whose saddle lies under its products. Its changes between like molecules are 83% off, and too few are clear for a verdict.", "notes": ["In enthalpy the saddle lies below the separate products, so parting those takes more than this barrier."], "from_the_separate_reactants_to_the_saddle_without_tunnelling": {"enthalpy_at_298_K_kJ_per_mol": {"ωB97M-V": 63.2, "PBE0-D3(BJ)": 45.4, "r²SCAN-D4": 33.9, "ωB97M(2)": 61.7, "CCSD(T)": 60.3}, "agreement": "The 5 values agree on its sign. They span 29 kJ/mol, or 46% of ωB97M-V's.", "its_parts_kJ_per_mol": {"ωB97M-V electronic energy": 70.0, "spin–orbit shift": -0.3, "PBE0-D3(BJ) zero-point energy": -1.6, "heating to 298 K": -4.9}, "PBE0-D3(BJ)_entropy_at_298_K_J_per_mol_K": -158, "ωB97M-V_Gibbs_energy_at_1_bar_kJ_per_mol": {"298 K": 110, "500 K": 143, "700 K": 175}, "D3(BJ)_dispersion's_part_of_PBE0's_value_kJ_per_mol": -12.2}, "saddle_in_PBE0-D3(BJ)": {"imaginary_wavenumber_cm⁻¹": 966, "breaking": [{"bond": "N–H", "length_Å": 1.448, "order": 0.34}, {"bond": "Ir–C", "length_Å": 3.432, "order": 0.05}], "forming": [{"bond": "C–H", "length_Å": 1.275, "order": 0.54}, {"bond": "Ir–N", "length_Å": 2.049, "order": 0.54}], "moving_hydrogen's_intrinsic_charge_e": 0.24, "centre's_intrinsic_charge_e": 0.65, "atoms_Å": "Ir 0.000 0.000 0.000; C 0.999 3.267 0.324; C 1.733 2.114 -0.062; C 1.419 1.269 -1.126; H 1.444 3.876 1.106; H 0.589 3.856 -0.495; H 2.538 1.788 0.595; H 2.196 0.609 -1.498; H 0.769 1.674 -1.905; C 1.463 -2.338 1.188; C 0.041 -2.531 1.723; C -0.830 -1.333 1.418; C -1.662 -1.240 0.276; C -1.752 -2.293 -0.799; C -0.374 -2.755 -1.281; C 0.657 -1.649 -1.169; C 1.501 -1.486 -0.053; H 1.945 -3.307 1.009; H 2.064 -1.834 1.949; H 0.076 -2.690 2.802; H -0.412 -3.431 1.301; H -1.137 -0.762 2.291; H -2.560 -0.633 0.379; H -2.353 -3.145 -0.458; H -2.296 -1.854 -1.640; H -0.041 -3.630 -0.718; H -0.443 -3.080 -2.320; H 1.031 -1.278 -2.120; H 2.470 -1.025 -0.227; N -1.023 1.599 0.771; H -0.050 2.670 0.733; H -1.823 1.851 0.195; H -1.401 1.445 1.701"}}, "rates": {"method": "Transition-state theory for this one path, with no tunnelling or recrossing, for a free precursor molecule in 100 Pa of the co-reactant. It's capped where the step or its reverse would outrun the collisions of hard spheres 5 Å across. Where the two bind by over about 90 kJ/mol, most of the precursor can be held as their complex, and reacts more slowly than this. It's the forward rate alone, in the high-pressure limit, so a small molecule at a reactor's pressure can be far slower, and a surface far faster. The rates aren't checked against measurements, and an error of 10 kJ/mol changes one 8-fold at 300 °C. The methods share their entropies, whose error can be tenfold too, and isn't in the spread.", "200 °C": {"log10_of_the_rate_per_s": {"ωB97M-V": -5.3, "PBE0-D3(BJ)": -3.3, "r²SCAN-D4": -2.8, "ωB97M(2)": -5.1, "CCSD(T)": -5.0}, "spread_across_methods_in_powers_of_ten": 2.5, "in_ωB97M-V": {"set_by": "the saddle", "ΔH_kJ_per_mol": 63, "log10_of_the_prefactor_of_exp(−ΔH/RT)_per_s": 1.7}}, "300 °C": {"log10_of_the_rate_per_s": {"ωB97M-V": -4.0, "PBE0-D3(BJ)": -2.4, "r²SCAN-D4": -1.3, "ωB97M(2)": -3.9, "CCSD(T)": -3.7}, "spread_across_methods_in_powers_of_ten": 2.7, "in_ωB97M-V": {"set_by": "the saddle", "ΔH_kJ_per_mol": 64, "log10_of_the_prefactor_of_exp(−ΔH/RT)_per_s": 1.8}}, "400 °C": {"log10_of_the_rate_per_s": {"ωB97M-V": -3.1, "PBE0-D3(BJ)": -1.7, "r²SCAN-D4": -0.8, "ωB97M(2)": -3.0, "CCSD(T)": -2.9}, "spread_across_methods_in_powers_of_ten": 2.3, "in_ωB97M-V": {"set_by": "the saddle", "ΔH_kJ_per_mol": 64, "log10_of_the_prefactor_of_exp(−ΔH/RT)_per_s": 1.9}}}, "species": [{"species": "Ir(allyl)(cod)", "name": "(allyl)(1,5-cyclooctadiene)iridium", "formula": "C11H17Ir", "spin": "singlet", "spins_tried": ["singlet", "triplet"], "starts_relaxed": {"by the learned potential": 54, "by DFT, until clearly higher": 2}, "in_PBE0-D3(BJ)": {"bonds_to_the_centre": [{"ligand": "allyl", "count": 1, "binds": "by 3 of its 3 possible donor atoms", "distances_Å": {"Ir–C": [2.14, 2.143, 2.159]}, "sum_of_those_bonds'_orders": 1.28, "ligand's_intrinsic_charge_e": -0.36}, {"ligand": "cod", "count": 1, "binds": "by 4 of its 4 possible donor atoms", "distances_Å": {"Ir–C": [2.123, 2.127, 2.135, 2.14]}, "sum_of_those_bonds'_orders": 2.07, "ligand's_intrinsic_charge_e": -0.27}], "angles_degrees": {"allyl–Ir–cod": [165]}, "centre's_charge_e": {"intrinsic": 0.63, "Bader": 0.48}, "dipole_moment_D": 0.49, "highest_filled_level_eV": -5.84, "orbital_gap_eV": 4.6, "zero_point_energy_kJ_per_mol": 664.8, "entropy_at_298_K_J_per_mol_K": 444, "strongest_harmonic_infrared_bands_[cm⁻¹,km/mol]": [[369, 33], [3016, 97], [3066, 93], [3098, 36], [3146, 58]], "atoms_Å": "Ir 0.000 0.000 0.000; C -0.175 1.922 0.923; C 1.141 1.786 0.415; C 1.302 1.418 -0.943; H -0.323 2.069 1.986; H -0.929 2.395 0.291; H 1.978 1.697 1.101; H 2.290 1.183 -1.320; H 0.622 1.844 -1.682; C 1.288 -2.607 0.728; C 0.064 -2.576 1.653; C -0.646 -1.241 1.613; C -1.735 -0.968 0.759; C -2.296 -1.948 -0.241; C -1.210 -2.608 -1.097; C -0.016 -1.697 -1.304; C 1.132 -1.730 -0.484; H 1.510 -3.639 0.428; H 2.163 -2.254 1.279; H 0.382 -2.783 2.676; H -0.636 -3.370 1.388; H -0.580 -0.658 2.526; H -2.444 -0.215 1.099; H -2.911 -2.708 0.259; H -2.974 -1.394 -0.895; H -0.885 -3.550 -0.649; H -1.630 -2.874 -2.069; H 0.133 -1.353 -2.325; H 2.073 -1.425 -0.932"}}, {"species": "NH3", "name": "ammonia", "formula": "H3N", "smiles": "N", "spin": "singlet"}, {"species": "Ir(NH2)(cod)", "name": "amido(1,5-cyclooctadiene)iridium", "formula": "C8H14IrN", "spin": "singlet", "spins_tried": ["singlet", "triplet"], "starts_relaxed": {"by the learned potential": 54, "by DFT, until clearly higher": 3}, "in_PBE0-D3(BJ)": {"bonds_to_the_centre": [{"ligand": "NH2", "count": 1, "distances_Å": {"Ir–N": 1.942}, "bond_order": 0.75, "relaxed_force_constant_N_per_m": 322, "ligand's_intrinsic_charge_e": -0.43}, {"ligand": "cod", "count": 1, "binds": "by 4 of its 4 possible donor atoms", "distances_Å": {"Ir–C": [2.025, 2.054, 2.112, 2.118]}, "sum_of_those_bonds'_orders": 2.54, "ligand's_intrinsic_charge_e": -0.28}], "angles_degrees": {"N–Ir–cod": [147]}, "centre's_charge_e": {"intrinsic": 0.71, "Bader": 0.63}, "dipole_moment_D": 0.82, "highest_filled_level_eV": -5.69, "orbital_gap_eV": 4.22, "zero_point_energy_kJ_per_mol": 546.7, "entropy_at_298_K_J_per_mol_K": 417, "strongest_harmonic_infrared_bands_[cm⁻¹,km/mol]": [[637, 81], [3020, 89], [3063, 76], [3099, 68], [3126, 65]], "atoms_Å": "Ir 0.000 0.000 0.000; N -0.711 -1.669 0.693; H -0.230 -2.559 0.716; H -1.339 -1.631 1.488; C 2.231 -0.423 -1.859; C 1.655 0.913 -2.353; C 0.356 1.273 -1.654; C 0.330 2.035 -0.462; C 1.542 2.634 0.211; C 2.596 1.566 0.489; C 1.939 0.205 0.648; C 1.834 -0.738 -0.440; H 3.324 -0.436 -1.959; H 1.857 -1.233 -2.489; H 1.485 0.855 -3.429; H 2.380 1.718 -2.207; H -0.519 1.322 -2.298; H -0.600 2.573 -0.269; H 1.212 3.066 1.159; H 1.960 3.462 -0.375; H 3.333 1.523 -0.316; H 3.154 1.811 1.394; H 2.043 -0.231 1.640; H 1.917 -1.795 -0.184"}}, {"species": "propene", "name": "propene", "formula": "C3H6", "smiles": "C=CC", "spin": "singlet"}], "notes_on_the_results": {"doubts": ["By the learned potential, Ir(NH2)(cod) has a rearranged form, with 1 C–H bond broken, that is about 12 kJ/mol lower. The values are for the intact form."]}, "run_times": ["search over shapes, conformers and spins, with the learned potential OrbMol-v2, 4 runs (4 to 29 atoms): 11 to 454 s each on 4 vCPUs (AMD EPYC).", "PBE0-D3(BJ) relaxations and vibrations, in the DFT code, 2 runs (24 to 29 atoms): 309 to 476 s each on 16 vCPUs (AMD EPYC).", "single points in four functionals, with PBE0's charges and bond orders, in the DFT code, 3 runs (24 to 33 atoms): 189 to 448 s each on 16 vCPUs (AMD EPYC).", "PBE0-D3(BJ) relaxations and vibrations, in the DFT code, 2 runs (4 to 9 atoms): 7 to 12 s each on 4 vCPUs (AMD EPYC).", "single points in four functionals, with PBE0's charges and bond orders, in the DFT code, 2 runs (4 to 9 atoms): 15 to 27 s each on 4 vCPUs (AMD EPYC).", "PBE0 single points without and with spin–orbit coupling, in the DFT code, 2 runs (24 to 29 atoms): 22 to 25 s each on 8 vCPUs (AMD EPYC).", "CCSD(T) in a triple-zeta basis, and MP2 in a quadruple-zeta one, in the DFT code, 3 runs (24 to 33 atoms): 38 to 121 s each on one H200.", "PBE0 single points without and with spin–orbit coupling, in the DFT code, 2 runs (4 to 9 atoms): 3 to 4 s each on 4 vCPUs (AMD EPYC).", "CCSD(T) in a triple-zeta basis, and MP2 in a quadruple-zeta one, in the DFT code (4 atoms): 3 s on 4 vCPUs (AMD EPYC).", "CCSD(T) in a triple-zeta basis, and MP2 in a quadruple-zeta one, in the DFT code (9 atoms): 7 s on 8 vCPUs (AMD EPYC).", "search for the saddle point, with the learned potential OrbMol-v2 (33 atoms): 1,253 s on 4 vCPUs (AMD EPYC).", "PBE0-D3(BJ) saddle search and vibrations, in the DFT code (33 atoms): 364 s on 16 vCPUs (AMD EPYC).", "PBE0 single points without and with spin–orbit coupling, in the DFT code (33 atoms): 38 s on 16 vCPUs (AMD EPYC)."]}